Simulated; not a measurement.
{"material": "amorphous Hf₈₅La₁₅ oxide", "family": "amorphous high-κ oxides", "design": {"base": "Hf", "second": "La", "second_percent": 15, "third": null, "third_percent": 0, "fourth": null, "fourth_percent": 0, "nitrogen": 0}, "nominal_atomic_percent": {"Hf": 29.06, "La": 5.13, "O": 65.81}, "method": "One cell of this glass, which learned potentials quenched from the melt and DFT then relaxed. One cell's values scatter about the glass's. Springs kept the hot anions from pairing. So fast a quench leaves more disorder than a real glass has, and the composition may really crystallise or unmix. VASP then calculated the cells in r²SCAN+rVV10 at one k-point, without spin. A cell counts as relaxed if no force is over 0.15 eV/Å. A learned potential proposes how the ions follow a strain or a field, and directions in which it slides are pinned. That can leave one cell's modulus a fifth too high. The moduli are Voigt's averages, an upper bound. Neighbours are counted within 1.32 times the cation's usual distance to its three nearest anions, and their means are over the cations. The mean bond length averages each kind of bond's median. The formation energy is from the elements' crystals and molecules, whose runs had their own cutoff and k-meshes, with no correction. The electrons' responses are plain r²SCAN's. The spectrum is of independent electrons on a finer mesh, with the empty bands raised by HSE06's shift. Tauc's line is fitted where α is 30,000 to 200,000 per cm, and no gap is given where it ends well below the cells' lowest transitions. The index is at 633 nm, from ε∞ in a finite field, with that spectrum's dispersion.", "check_against_measurements": {"summary": "Against measurements on dense films and bulk glasses of oxides and oxynitrides, this method's mean error, and its root-mean-square error in a change, were: density 1% low and 5% (45 cases); Young's modulus 18% low and 21% (29 cases); index 1% high and 3% (34 cases); dielectric constant κ 3% low and 37% (76 cases); Tauc gap 13% low and 23% (31 cases, and 1 with no value). Over amorphous materials of all sorts, they were 1% high and 2% for 50 bond lengths, and 1% high and 13% for 53 coordination numbers. No formation energy or thermal conductivity was compared.", "properties": {"density": {"bar": "met", "least_change_taken_as_resolved": "12%"}, "Young's modulus": {"bar": "missed, with an error in a change of 21% (23% among films), against a bar of 11% and 64% for predicting no change", "least_change_taken_as_resolved": "26%"}, "refractive index": {"bar": "missed, with an error in a change of 4.1% among films, against a bar of 3.5% and 19% for predicting no change", "least_change_taken_as_resolved": "7%"}, "dielectric constant κ": {"bar": "missed, with an error in a change of 37% (45% among films), against a bar of 15% and 90% for predicting no change", "least_change_taken_as_resolved": "57%"}, "Tauc gap": {"bar": "missed, with an error in a change of 23%, against a bar of 9% and 39% for predicting no change", "least_change_taken_as_resolved": "26%"}, "mean bond length": {"bar": "missed, with an error in a change of 2.7% among films, against a bar of 2% and 22% for predicting no change", "least_change_taken_as_resolved": "4%"}, "mean coordination number": {"bar": "missed, with an error in a change of 13% (15% among films), against a bar of 10% and 69% for predicting no change", "least_change_taken_as_resolved": "17%"}}}, "atoms_in_the_cell": {"Hf": 29, "La": 6, "O": 67}, "density_g_per_cm3": 8.816, "youngs_modulus_gpa": 146.679, "mean_coordination": 6.514, "mean_bond_length_angstrom": 2.196, "formation_energy_ev_per_atom": -3.74, "static_dielectric_constant": 19.992, "refractive_index": 2.077, "tauc_gap_ev": 5.524, "bulk_modulus_gpa": 125.27, "shear_modulus_gpa": 56.205, "electronic_dielectric_constant": 4.194, "hse06_gap_between_levels_at_gamma_ev": 5.365, "failures": [], "structure_from_the_learned_potential": {"cubic_cell_side_angstrom": 11.017, "positions_angstrom": {"Hf": [[10.67, 7.949, 8.406], [7.059, 9.64, 1.441], [1.973, 7.625, 0.252], [8.103, 8.293, 4.635], [9.717, 5.479, 2.257], [7.628, 5.695, 7.45], [0.028, 5.274, 5.86], [0.62, 2.648, 10.777], [4.868, 0.232, 6.999], [3.335, 1.788, 9.617], [8.829, 4.512, 10.339], [1.222, 0.232, 1.617], [4.908, 5.138, 10.884], [8.043, 3.39, 4.403], [7.087, 9.026, 7.625], [10.524, 0.175, 4.761], [7.822, 7.392, 10.291], [6.568, 0.248, 4.323], [2.03, 5.295, 8.828], [4.758, 9.855, 9.842], [9.401, 10.609, 10.006], [0.833, 8.321, 5.424], [1.455, 10.802, 7.643], [4.119, 8.848, 2.45], [2.936, 0.403, 4.477], [2.301, 6.226, 3.486], [10.523, 8.559, 2.104], [0.815, 3.295, 3.453], [5.912, 5.666, 3.41]], "La": [[10.031, 2.561, 7.437], [4.432, 3.501, 5.974], [4.339, 7.104, 6.228], [4.852, 2.182, 1.841], [9.007, 1.738, 1.683], [6.783, 1.944, 9.428]], "O": [[10.533, 10.607, 2.659], [7.777, 3.098, 0.252], [7.816, 0.213, 0.31], [10.674, 0.743, 0.043], [6.703, 5.59, 10.293], [2.835, 10.513, 2.614], [8.823, 0.901, 8.724], [7.034, 1.893, 3.113], [3.339, 10.811, 8.708], [7.875, 5.053, 3.116], [5.55, 10.678, 2.414], [7.966, 3.922, 8.462], [6.132, 3.962, 4.466], [0.228, 5.423, 3.737], [6.412, 8.902, 10.572], [0.426, 4.791, 7.747], [1.452, 8.697, 7.383], [2.19, 3.683, 9.967], [3.325, 6.252, 10.26], [8.09, 7.536, 6.496], [1.111, 1.237, 3.87], [10.547, 7.164, 6.573], [0.311, 6.865, 1.272], [6.14, 1.481, 5.924], [2.296, 4.334, 2.73], [5.913, 8.012, 2.026], [6.373, 7.251, 4.548], [3.361, 5.188, 7.461], [6.66, 7.26, 8.493], [4.963, 9.089, 7.527], [10.19, 3.181, 9.571], [3.581, 9.017, 0.216], [9.226, 7.374, 3.166], [8.922, 8.84, 0.624], [7.238, 9.894, 5.781], [10.891, 0.596, 6.697], [2.982, 0.925, 6.455], [0.05, 9.884, 8.999], [3.119, 7.097, 1.832], [10.008, 9.266, 5.081], [4.079, 5.531, 4.38], [4.726, 3.22, 10.549], [4.693, 2.069, 8.092], [0.978, 8.061, 3.447], [4.735, 10.542, 4.988], [2.431, 1.418, 0.429], [5.147, 4.768, 1.754], [10.403, 4.221, 0.727], [8.733, 8.89, 8.928], [0.981, 7.0, 9.54], [7.905, 9.934, 3.285], [9.172, 6.351, 9.06], [5.913, 5.267, 6.726], [1.775, 6.448, 5.517], [1.373, 1.5, 8.9], [0.451, 2.19, 1.759], [6.311, 10.814, 8.492], [9.727, 3.494, 3.205], [4.887, 0.633, 10.656], [3.847, 2.073, 3.883], [0.949, 9.363, 0.779], [8.961, 4.581, 5.928], [3.533, 8.096, 4.178], [8.664, 6.134, 0.651], [0.637, 3.395, 5.468], [8.973, 1.484, 4.85], [1.453, 10.222, 5.35]]}}, "structure_relaxed_by_dft": {"cubic_cell_side_angstrom": 11.008, "positions_angstrom": {"Hf": [[10.65, 7.938, 8.385], [7.048, 9.612, 1.442], [1.946, 7.617, 0.245], [8.108, 8.3, 4.646], [9.709, 5.492, 2.247], [7.64, 5.681, 7.439], [0.046, 5.269, 5.85], [0.616, 2.665, 10.784], [4.865, 0.23, 6.994], [3.333, 1.79, 9.622], [8.829, 4.497, 10.33], [1.229, 0.232, 1.604], [4.9, 5.146, 10.866], [8.034, 3.414, 4.392], [7.083, 9.016, 7.625], [10.535, 0.187, 4.763], [7.806, 7.375, 10.281], [6.546, 0.231, 4.319], [2.027, 5.296, 8.814], [4.748, 9.849, 9.835], [9.398, 10.59, 10.01], [0.838, 8.32, 5.414], [1.454, 10.8, 7.659], [4.107, 8.831, 2.422], [2.932, 0.393, 4.474], [2.292, 6.217, 3.475], [10.505, 8.568, 2.105], [0.797, 3.289, 3.439], [5.911, 5.698, 3.398]], "La": [[10.017, 2.563, 7.425], [4.44, 3.495, 5.969], [4.343, 7.104, 6.212], [4.865, 2.238, 1.868], [8.998, 1.693, 1.711], [6.778, 1.922, 9.447]], "O": [[10.527, 10.602, 2.66], [7.785, 3.086, 0.277], [7.801, 0.196, 0.308], [10.679, 0.738, 0.037], [6.702, 5.571, 10.281], [2.836, 10.496, 2.609], [8.812, 0.884, 8.728], [7.029, 1.877, 3.126], [3.338, 10.799, 8.7], [7.867, 5.086, 3.133], [5.544, 10.637, 2.41], [7.952, 3.908, 8.465], [6.116, 3.956, 4.419], [0.231, 5.411, 3.729], [6.394, 8.877, 10.576], [0.422, 4.778, 7.74], [1.45, 8.692, 7.376], [2.188, 3.673, 9.931], [3.31, 6.246, 10.251], [8.09, 7.53, 6.499], [1.121, 1.244, 3.866], [10.538, 7.149, 6.547], [0.298, 6.863, 1.271], [6.134, 1.473, 5.923], [2.289, 4.319, 2.706], [5.908, 7.955, 2.024], [6.363, 7.281, 4.556], [3.359, 5.199, 7.445], [6.656, 7.24, 8.48], [4.963, 9.077, 7.519], [10.173, 3.157, 9.569], [3.573, 9.004, 0.222], [9.214, 7.377, 3.17], [8.915, 8.829, 0.626], [7.238, 9.896, 5.784], [10.88, 0.588, 6.702], [2.984, 0.919, 6.451], [0.048, 9.865, 8.994], [3.09, 7.089, 1.825], [10.002, 9.267, 5.079], [4.078, 5.542, 4.357], [4.715, 3.229, 10.544], [4.69, 2.072, 8.091], [0.964, 8.041, 3.44], [4.727, 10.522, 4.997], [2.425, 1.439, 0.445], [5.154, 4.785, 1.744], [10.439, 4.248, 0.713], [8.722, 8.879, 8.927], [0.967, 6.991, 9.523], [7.898, 9.925, 3.283], [9.16, 6.335, 9.045], [5.934, 5.26, 6.682], [1.776, 6.442, 5.506], [1.377, 1.486, 8.899], [0.422, 2.175, 1.767], [6.299, 10.789, 8.5], [9.706, 3.512, 3.176], [4.88, 0.635, 10.657], [3.847, 2.07, 3.892], [0.944, 9.358, 0.774], [8.957, 4.579, 5.929], [3.503, 8.104, 4.162], [8.65, 6.128, 0.65], [0.65, 3.385, 5.461], [9.009, 1.52, 4.832], [1.453, 10.219, 5.333]]}}, "run_times": ["melt and quench on the learned potential PET-MAD-S 1.6 (with VASP's single points, to correct its pressure), 6 runs (97 to 102 atoms): 3,233 to 6,930 s each on 4 vCPUs (AMD EPYC, Intel Xeon).", "r²SCAN+rVV10 relaxation in VASP, 6 runs (97 to 102 atoms): 569 to 1,475 s each on 16 vCPUs (AMD EPYC).", "r²SCAN response to a field in VASP, 4 runs (97 to 102 atoms): 2,121 to 3,089 s each on 16 vCPUs (AMD EPYC, Intel Xeon).", "r²SCAN+rVV10 force constants in VASP, 4 runs (97 to 102 atoms): 677 to 1,576 s each on 16 vCPUs (AMD EPYC, Intel Xeon).", "r²SCAN+rVV10 elastic constants in VASP, 6 runs (97 to 102 atoms): 1,070 to 6,601 s each on 16 vCPUs (AMD EPYC, Intel Xeon).", "HSE06 levels in VASP, 4 runs (97 to 102 atoms): 211 to 389 s each on 16 vCPUs (AMD EPYC, Intel Xeon).", "r²SCAN optical spectrum in VASP, 4 runs (97 to 102 atoms): 599 to 1,432 s each on 16 vCPUs (AMD EPYC, Intel Xeon)."]}